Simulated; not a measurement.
{"formula": "BaSr(SeO3)2", "space_group": "R-3", "property": "Seebeck coefficient against doping and temperature", "of": {"carriers": "holes"}, "method": {"name": "Boltzmann equation at a constant relaxation time, on r²SCAN's bands with spin–orbit coupling", "program": "The DFT code and BoltzTraP2 26.3.1", "known_error": "In our only tests with gaps over 1 eV in r²SCAN, on three oxides and TiCoSb, whose gaps reach 2.2 eV, it fell short of all 14 measured coefficients, typically by a third."}, "notes": ["BoltzTraP2 interpolated the bands from 259 k-points that symmetry leaves distinct, and misses further points near the edges by about 1 meV.", "Each mass is that of one parabolic band with as many holes and the same conductivity or Seebeck coefficient.", "The values without an axis are for grains of all orientations side by side.", "While one sign of carrier conducts, the coefficient depends on how the relaxation time changes with energy, and not on its length. The second set of values has scattering in proportion to the density of states, which in doped crystals missed measurements by more, nearly always falling short, and sometimes had the wrong sign.", "The highest power factor is sought among the dopings of 10¹⁷ to 10²¹ per cm³ that give the coefficient the carriers' own sign, and leave the Fermi level within 0.5 eV of the gap.", "Doping only moves the Fermi level in the static crystal's bands, which is crude at 10²¹ per cm³. Phonon drag and polarons are left out, and whether the crystal can be so doped or so heated isn't calculated.", "The remaining notes are on the crystal's structure and ground state.", "The gap in r²SCAN is typically 20 to 30% too narrow, by our tests."], "values": {"net_doping_per_cm3": [1e+18, 1e+19, 1e+20, 1e+21], "seebeck_coefficient_microvolt_per_K": {"300 K": [639, 441, 246, 83], "600 K": [719, 521, 324, 137], "900 K": [759, 561, 363, 169]}, "seebeck_coefficient_with_scattering_by_density_of_states_microvolt_per_K": {"300 K": [592, 394, 204, 48], "600 K": [671, 473, 276, 91], "900 K": [715, 517, 319, 127]}, "seebeck_coefficient_by_axis_microvolt_per_K": {"a": {"300 K": [654, 456, 261, 94], "600 K": [733, 535, 337, 147], "900 K": [771, 573, 375, 179]}, "c": {"300 K": [632, 434, 240, 76], "600 K": [712, 513, 316, 131], "900 K": [752, 554, 356, 162]}}, "conductivity_over_relaxation_time_1e18_per_ohm_m_s": {"300 K": [0.011, 0.11, 1.1, 10], "600 K": [0.0099, 0.099, 0.98, 8.7], "900 K": [0.0081, 0.081, 0.8, 7.1]}, "conductivity_over_relaxation_time_by_axis_1e18_per_ohm_m_s": {"a": {"300 K": [0.0053, 0.053, 0.53, 5.6], "600 K": [0.0052, 0.052, 0.52, 4.9], "900 K": [0.0045, 0.045, 0.45, 4.1]}, "c": {"300 K": [0.024, 0.24, 2.3, 19], "600 K": [0.019, 0.19, 1.9, 16], "900 K": [0.015, 0.15, 1.5, 13]}}, "fermi_level_below_the_valence_band_top_eV": {"300 K": [-0.13, -0.07, 0.0, 0.1], "600 K": [-0.31, -0.2, -0.07, 0.08], "900 K": [-0.52, -0.35, -0.16, 0.04]}, "conductivity_mass_in_electron_masses": {"300 K": [2.5, 2.5, 2.5, 2.8], "600 K": [2.9, 2.9, 2.9, 3.2], "900 K": [3.5, 3.5, 3.5, 4.0]}, "seebeck_mass_in_electron_masses": {"300 K": [3.1, 3.1, 3.1, 2.9], "600 K": [2.9, 2.9, 2.9, 2.7], "900 K": [2.6, 2.6, 2.6, 2.4]}, "highest_power_factor_over_relaxation_time_1e10_W_per_m_K2_s": {"300 K": 8.5, "600 K": 17, "900 K": 20}, "doping_at_that_power_factor_per_cm3": {"300 K": 4e+20, "600 K": 7e+20, "900 K": 8e+20}, "seebeck_coefficient_at_that_power_factor_microvolt_per_K": {"300 K": 148, "600 K": 169, "900 K": 185}, "gap_of_these_bands_eV": 4.71}, "structure": {"cell": {"a": 5.862, "c": 18.12}, "sites": [["Ba", "3a", 0, 0, 0], ["Sr", "3b", 0, 0, 0.5], ["Se", "6c", 0, 0, 0.2084], ["O", "18f", 0.034, 0.2795, 0.2475]], "relaxed_in": "r²SCAN", "starting_structure": "a calculated one from the Alexandria database"}, "ground_state": {"method": "r²SCAN", "program": "dft", "energy_above_hull_meV_per_atom": 95, "magnetic_order": "none"}, "notes_on_the_results": {"notes": ["The bands have a gap of 4.71 eV, against a gap of 4.72 eV without spin–orbit coupling.", "Within 0.3 eV of their top, the valence bands have maxima at the zone-boundary point k = (0, 0, 1.5) (one valley). Here k is in the reciprocal axes of the conventional cell. Valleys with a barrier of under 15 meV between them count as one."]}, "run_times": {"this_property": ["r²SCAN+SOC single point with band energies, 2 runs (10 atoms, 4×4×4 k-mesh): 13 s (bands at 43 k-points) and 65 s (bands at 256 k-points) on 16 vCPUs (Intel Xeon).", "BoltzTraP2, band interpolation and Boltzmann transport (10 atoms, 8 bands, 259 irreducible k-points): 3 s on 4 vCPUs (AMD EPYC).", "BoltzTraP2, band interpolation and search for valleys (10 atoms, 8 bands, 259 irreducible k-points): 1 s on 4 vCPUs (AMD EPYC).", "Together these used 21 vCPU-minutes."]}}